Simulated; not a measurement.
{"formula": "MgHg2CdTe4", "space_group": "I-42m", "property": "refractive index and optical absorption", "method": {"name": "r²SCAN+rVV10 by independent particles, moved to HSE06's gap, without excitons, local fields, phonons or spin–orbit coupling", "program": "dft", "known_error": "In our tests on 54 crystals with direct gaps over 1.2 eV, it missed the refractive index measured below the gap by 3% on average, while Abbe numbers were about a quarter too high, and absorption near the edge was often only half the measured."}, "notes": ["The onsets share the error of HSE06's gap. In our tests on 150 semiconductors to which it gave 1 to 4 eV, HSE06 missed the measured gap by 0.3 eV on average, and was up to about 1 eV too narrow in ionic ones.", "The remaining notes are on the crystal's structure and ground state.", "The ground state's two gaps alone don't show whether spin–orbit coupling has inverted the bands.", "Without spin–orbit coupling, a narrow gap in r²SCAN+rVV10 of a compound of Sb, Te, Hg or Tl can be too wide as well as too narrow.", "With spin–orbit coupling a gap in r²SCAN+rVV10 is usually too narrow, unless the bands are inverted, so it needn't be nearer the real one than the gap without."], "caution": "Some of these results are doubtful; see the notes after them.", "structure": {"cell": {"a": 6.514, "c": 12.956}, "sites": [["Mg", "2a", 0, 0, 0], ["Hg", "4d", 0, 0.5, 0.25], ["Cd", "2b", 0, 0, 0.5], ["Te", "8i", 0.2474, 0.2474, 0.123]], "relaxed_in": "r²SCAN+rVV10", "starting_structure": "a calculated one from the Alexandria database"}, "values": {"refractive_index_at_long_wavelengths": 2.89, "electronic_permittivity": 8.38, "refractive_index_at_589_nm": 3.32, "refractive_index_at_589_nm_by_polarisation": {"across c": 3.33, "along c": 3.3}, "birefringence_at_long_wavelengths": 0.022, "birefringence_at_589_nm": 0.037, "abbe_number": null, "onset_of_direct_absorption_at_1_per_μm_eV": 1.15, "onset_above_band_gap_eV": 0.04, "onset_of_direct_absorption_at_10_per_μm_eV": 2.27, "direct_absorption_at_589_nm_per_μm": 7.3, "efficiency_of_an_ideal_solar_cell_0.5_μm_thick_by_direct_absorption_percent": 31.3}, "ground_state": {"method": "r²SCAN+rVV10", "program": "dft", "energy_above_hull_meV_per_atom": 11, "magnetic_order": "none"}, "notes_on_the_results": {"notes": ["Every transition is moved up by 0.39 eV, which makes the least direct gap 1.11 eV, as in HSE06. That is also its band gap.", "The transition across r²SCAN+rVV10's least direct gap, at Γ, is allowed: its Kane energy 2|p|²/m is 7.0 eV, as a mean over polarisations (11 across c and 0.00 along c). That is summed over the 2 transitions within about 0.03 eV of the lowest. Another strong transition lies only 0.04 eV higher, and isn't counted.", "The polarisations' onsets lie close together: their spread, from where one reaches 1 per μm to where all do, is 0.06 eV.", "Up to 8 eV, the mean ε₂, smoothed, has peaks of 9.8 at 2.8 eV, 9.7 at 4.4 eV, 10 at 5.3 eV and 9.2 at 6.5 eV.", "Light of 589 nm lies above the direct gap, so the index there is the real part of a complex one, which we haven't tested and which can change fast with the wavelength. The mean index rises by 0.4564 from 656 to 486 nm, for an Abbe number of 5.1, which doesn't count, since the crystal absorbs at or near those wavelengths.", "Sunlight (AM1.5G) offers 44.0 mA/cm² above the band gap of 1.11 eV, of which a film 500 nm thick on a mirror, with no reflection at its front, absorbs 41.5. With only the radiative loss of a perfect absorber with that gap, a film's efficiency would be 31.3%.", "Spin–orbit coupling, which is left out, narrows the least direct gap by 0.29 eV, and may move the onsets by as much. The absorption at 589 nm could then be much stronger."]}, "run_times": {"this_property": ["HSE06 single point (8 atoms, 75 k-points): 37 s on 16 vCPUs (AMD EPYC).", "r²SCAN+rVV10 single point with independent-particle optics, 2 runs (8 atoms, 147 k-points): 27 s (1 k-point for the optics, 14 empty bands) and 3.0 min (48 empty bands) on 4 vCPUs (AMD EPYC).", "Together these used 23 vCPU-minutes."]}}